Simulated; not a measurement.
{"formula": "YSc2Ag6", "space_group": "C2/m", "property": "Bader charges", "method": {"name": "r²SCAN, with Bader's analysis of the density", "program": "our DFT code", "known_error": "In our tests on over 100 crystals, our DFT code's and VASP's mean charges of an element differed by 0.01 e in the median, and by about 0.3 e at most, in perchlorates, where our DFT code's match a calculation with all the electrons."}, "notes": ["A Bader charge is not an oxidation state: in a salt it's usually smaller, and in an alloy it also counts how the atoms share the space.", "Our own script averages the atoms' charges, and gives any maximum of the density on a bond between two like atoms of a non-metal or metalloid to those atoms.", "Electrons between the atoms, as in an electride, count as an atom's unless the density has a maximum there."], "structure": {"cell": {"a": 5.111, "b": 15.367, "c": 5.169, "beta": 119.39}, "sites": [["Y", "2a", 0, 0, 0], ["Sc", "4h", 0, 0.166, 0.5], ["Ag", "4i", 0.3333, 0, 0.6729], ["Ag", "8j", 0.1595, 0.3302, 0.8312]], "relaxed_in": "r²SCAN", "starting_structure": "a calculated one from the Alexandria database"}, "values": {"mean_charges_e": {"Y": 1.66, "Sc": 1.57, "Ag": -0.8}, "mean_basin_volumes_Å3": {"Y": 15.1, "Sc": 11.9, "Ag": 23.0}}, "ground_state": {"method": "r²SCAN", "program": "our DFT code", "energy_above_hull_meV_per_atom": 83, "magnetic_order": "none"}, "run_times": {"this_property": ["Our DFT code, r²SCAN single point with Bader charges (9 atoms, 480 k-points): 21 s on 16 vCPUs (Intel Xeon)."]}}